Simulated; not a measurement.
{"formula": "CrNi3Pd", "space_group": "P-1", "property": "relaxed structure and formation energy", "method": {"name": "r²SCAN", "program": "dft", "known_error": "On magnetic metals in our tests, it missed measured formation enthalpies by 0.08 eV per atom and volumes by 2% on average. Its competing phases and elements may have used any of our builds. Put on one zero, their energies agreed within 0.13 meV per atom in nine of ten, but about one magnetic run in fifty ended in another state."}, "notes": ["A learned potential took the relaxation's first steps, and DFT finished it. No distortion of lower symmetry was looked for, except any that an order of spins or orbitals brings, so the crystal may be unstable against one.", "The hull is built from a list of measured and predicted phases of these elements, in the same method. Most of those were relaxed by a learned potential and then loosely by DFT, which in a few left the potential's cell as it was.", "In our tests the cohesive energies of 22 transition metals missed by 0.4 eV per atom on average, and a compound carries its elements' errors in proportion.", "The states at the Fermi level are averaged over about 0.1 eV.", "A label such as Ni1 counts that element's sites, in the structure's order.", "Our list of phases has no other structure of this formula, so none was compared.", "r²SCAN puts the magnetic metals Cr, Fe and Co too low in energy beside many of their compounds, so one that has been made can seem unstable, most of all where that element is among its competing phases. In our tests, the formation energies of CoSb, Co₂P, Zr₂Co, HfCo₂, FeGe, FeSi and Cr₃Si lay about 0.1 to 0.2 eV per atom above measured ones, but those of Pt's alloys with Cr or Fe (CrPt₃, FePt, FePt₃ and Fe₃Pt) lay about as far below.", "r²SCAN can give a metal moments that are too large, or that the real one lacks, and can choose the wrong order."], "caution": "Some of these results are doubtful; see the notes after them.", "values": {"formation_energy_eV_per_atom": 0.059, "energy_above_hull_meV_per_atom": 119, "cohesive_energy_eV_per_atom": 4.25, "band_gap_eV": 0.0, "states_at_fermi_level_per_eV_per_atom": 1.1, "unenhanced_sommerfeld_coefficient_mJ_per_K2_per_mol_of_atoms": 2.59, "density_g_per_cm3": 9.26, "volume_Å3_per_atom": 12.0, "magnetic_order": "ferrimagnetic", "kind_of_order_is_decided_in_this_method": false, "net_moment_μB_per_formula_unit": 1.66, "dimensions_of_bonding": 3, "is_polar": false, "nearest_neighbours_Å": {"Ni–Ni": 2.47, "Cr–Ni": 2.49, "Ni–Pd": 2.56}, "neighbours": {"Cr": "9 Ni at 2.49 to 2.64 Å, 1 Cr at 2.54 Å and 2 Pd at 2.61 and 2.62 Å [cuboctahedron]", "Ni1": "6 Ni at 2.47 to 2.63 Å, 4 Cr at 2.49 to 2.62 Å and 2 Pd at 2.61 and 2.64 Å [cuboctahedron]", "Ni2": "7 Ni at 2.48 to 2.63 Å, 2 Cr at 2.49 and 2.55 Å and 3 Pd at 2.57 Å [cuboctahedron]", "Ni3": "6 Ni at 2.47 to 2.62 Å, 3 Cr (1 at 2.49, 1 at 2.54 and 1 at 2.64 Å) and 3 Pd (1 at 2.56, 1 at 2.60 and 1 at 2.62 Å) [cuboctahedron]", "Pd": "8 Ni at 2.56 to 2.64 Å, 2 Pd at 2.58 and 2.61 Å and 2 Cr at 2.61 and 2.62 Å [cuboctahedron]"}, "lowest_mixture_of_other_formulas": [{"formula": "Ni", "share_of_atoms": 0.6}, {"formula": "CrPd", "space_group": "P4/mmm", "share_of_atoms": 0.4, "formation_energy_eV_per_atom": -0.149, "structure_is_by_analogy": true}], "energy_above_that_mixture_meV_per_atom": 119}, "structure": {"cell": {"a": 4.461, "b": 5.197, "c": 5.679, "alpha": 103.28, "beta": 96.6, "gamma": 107.23}, "sites": [["Cr", "2i", 0.206, 0.1559, 0.4112], ["Ni", "2i", 0.2081, 0.6533, 0.4144], ["Ni", "2i", 0.4025, 0.5492, 0.7972], ["Ni", "2i", 0.4075, 0.0508, 0.7936], ["Pd", "2i", 0.0005, 0.7483, 0.9989]], "relaxed_in": "r²SCAN", "before_relaxation": {"source": "a calculated one from the Alexandria database", "space_group": "P-1", "cell": {"a": 4.43, "b": 5.2, "c": 5.684, "alpha": 103.13, "beta": 96.04, "gamma": 107.82}, "sites": [["Cr", "2i", 0.1898, 0.148, 0.4169], ["Ni", "2i", 0.2078, 0.6525, 0.4149], ["Ni", "2i", 0.4043, 0.5443, 0.7862], ["Ni", "2i", 0.4067, 0.0486, 0.781], ["Pd", "2i", 0.0031, 0.7513, 0.9993]]}}, "notes_on_the_results": {"notes": ["The formation energy is relative to antiferromagnetic bcc Cr, ferromagnetic fcc Ni and fcc Pd (ferromagnetic in r²SCAN, unlike the real metal; the moments lower that metal by about 10 meV per Pd atom).", "The magnetic order is undecided, since the lowest states are too close to rank with confidence.", "A non-collinear magnetic order, of which none was calculated, is likely to be lower.", "In its magnetic order, a distortion shifts atoms by up to 0.01 Å, which is averaged out in the structure that is given."]}, "run_times": {"relaxation_and_ground_state": ["The learned potential PET-OMat, first guess at the structure, which DFT may not use (10 atoms): 7 s on 4 vCPUs (Intel Xeon).", "r²SCAN single point (10 atoms, 80 k-points, spin-polarised): 26 s on 4 vCPUs (Intel Xeon).", "r²SCAN single point, 23 runs: from 6 s (10 atoms, 384 k-points, light settings) to 2.2 min (20 atoms, 216 k-points, spin-polarised, light settings) on 16 vCPUs, summing to 22 min.", "r²SCAN relaxation, 4 runs (spin-polarised, 6 steps): from 92 s (10 atoms, 378 k-points) to 3.3 min (20 atoms, 175 k-points) on 16 vCPUs, summing to 9.2 min.", "r²SCAN single point, 3 runs (20 atoms, spin-polarised, light settings): from 48 s to 89 s (both of those: 192 k-points) on 16 vCPUs, summing to 3.6 min.", "r²SCAN single point with band energies, 3 runs (20 atoms, 432 k-points, spin-polarised): from 3.1 min to 4.0 min (both of those: bands at 171 k-points) on 16 vCPUs (Intel Xeon), summing to 11 min.", "Together these used 12 vCPU-hours."]}}